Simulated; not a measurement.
{"formula": "Ag2CdSnTe3S", "space_group": "Cm", "property": "surface energy and band edges", "of": {"face": "(1 1 0)", "terminations": ["half a plane of Te, with Cd at 0.78 Å beneath it as cut", "half a plane of Te, with Ag at 0.86 Å and Te at 1.39 Å beneath it as cut"]}, "method": {"name": "r²SCAN+rVV10 on a slab", "program": "dft"}, "notes": ["The cut leaves half of one plane on each side, and a face that ends in a whole plane can have very different values.", "The cut breaks 4.6 Ag–Te (2.76 to 2.79 Å), 3.4 Cd–Te (2.83 to 2.85 Å) and 1.1 Sn–Te (2.79 Å) bonds per nm², for the two new faces together.", "The slab's two sides differ, so its energy and stress are their means, and any pair of numbers is in the order of the terminations.", "The slab is bare and stoichiometric. A learned potential (PET-OMat) chose its cut and starting positions, from which r²SCAN+rVV10 relaxed it, with its middle held.", "The values leave out spin–orbit coupling.", "The remaining notes are on the crystal's structure and ground state.", "The ground state's two gaps alone don't show whether spin–orbit coupling has inverted the bands.", "r²SCAN+rVV10 puts Cu's and Ag's filled d levels too high, so such a compound's gap is typically 0.6 to 1.1 eV too narrow, and can close."], "caution": "Some of these results are doubtful; see the notes after them.", "structure": {"cell": {"a": 8.717, "b": 8.92, "c": 7.634, "beta": 124.19}, "sites": [["Ag", "4b", 0, 0.2223, 0], ["Cd", "2a", 0.4851, 0, 0.4593], ["Sn", "2a", 0.0106, 0, 0.4704], ["Te", "2a", 0.6248, 0, 0.2001], ["Te", "4b", 0.1201, 0.2478, 0.7316], ["S", "2a", 0.1262, 0, 0.2415]], "relaxed_in": "r²SCAN+rVV10", "starting_structure": "a calculated one from the Open Quantum Materials Database", "slab": {"atoms": 64, "thickness_A": 22.4, "surface_cell": {"a": 7.63, "b": 11.79, "gamma": 103.4}}}, "values": {"mean_surface_energy_J_per_m2": null, "ionisation_energy_eV": null, "electron_affinity_eV": null}, "ground_state": {"method": "r²SCAN+rVV10", "program": "dft", "energy_above_hull_meV_per_atom": 53, "magnetic_order": "none"}, "notes_on_the_results": {"notes": ["More than 3.5 Å below the face, neighbouring atoms move 0.6 Å against each other as the slab relaxes, so it may no longer be a piece of this crystal. So its figures are unreliable, and none is given as a value."], "on_the_method": {"known_error": "None applies, since it gives no value."}}, "run_times": {"this_property": ["The learned potential PET-OMat, first guess at the structure, which DFT may not use (8 atoms): 10 s on 4 vCPUs (Intel Xeon).", "The learned potential PET-OMat, screening and relaxations of candidate slabs, 4 runs (at most 128 atoms): from 61 s (1 face) to 5.6 min (13 faces) on 16 vCPUs, summing to 9.3 min.", "r²SCAN+rVV10 single point (24 atoms, 25 k-points, cell with vacuum): 4 s on one H100 GPU.", "r²SCAN+rVV10 single point, 4 runs (8 atoms): from 24 s (128 k-points) to 3.3 min (864 k-points) on 4 vCPUs, summing to 5.4 min.", "r²SCAN+rVV10 single point, 2 runs (32 atoms, cell with vacuum): 51 s (20 k-points) and 2.3 min (72 k-points) on 16 vCPUs (AMD EPYC).", "r²SCAN+rVV10 relaxation in a fixed cell, 12 runs (cell with vacuum): from 25 s (24 atoms, 12 k-points, 6 steps) to 7.2 min (64 atoms, 6 k-points, 11 steps) on 16 vCPUs, summing to 26 min.", "r²SCAN+rVV10 single point, 29 runs: from 9 s (24 atoms, 9 k-points, cell with vacuum) to 7.4 min (64 atoms, 35 k-points, cell with vacuum) on 16 vCPUs, summing to 66 min.", "r²SCAN+rVV10 single point (16 atoms, 72 k-points): 76 s on 4 vCPUs (Intel Xeon 6975P-C).", "r²SCAN+rVV10 single point with band energies, 4 runs (cell with vacuum): from 43 s (32 atoms, 20 k-points, bands at 20 k-points) to 2.2 min (64 atoms, 12 k-points, bands at 17 k-points) on 16 vCPUs (AMD EPYC), summing to 7.3 min.", "HSE06 single point with band energies, 2 runs (8 atoms, 75 k-points): 48 s (bands at 3 k-points) and 50 s (bands at 5 k-points) on 16 vCPUs (AMD EPYC).", "HSE06 single point (8 atoms, 75 k-points): 59 s on 16 vCPUs (Intel Xeon 6975P-C).", "r²SCAN+rVV10 single point with band energies (8 atoms, 75 k-points, bands at 1 k-point): 8 s on 4 vCPUs (AMD EPYC 9R45).", "HSE06 single point, 2 runs (24 atoms, 9 k-points, cell with vacuum): 2.8 to 3.2 min each on 16 vCPUs (Intel Xeon).", "Together these used 33 vCPU-hours and 4 s of an H100.", "These runs were for 8 cuts of its faces together."]}}